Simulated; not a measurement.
{"formula": "MgCd2ZnTe4", "space_group": "I-4", "property": "point defect", "of": {"defect": "Li on Mg's site"}, "method": {"name": "r²SCAN+rVV10 supercell at one k-point, searched from several starting structures in PBEsol, corrected for its size, and set against HSE06's band edges", "program": "VASP 6.6.1, with our DFT code for the band edges and the permittivity, and pydefect 0.10.1 for the correction", "known_error": "Twenty-four acceptors' levels were 0.26 eV from measured ones on average, and mostly too deep; formation energies were 0.5 eV off for Schottky and Frenkel pairs, nearly all in halides, and a like calculation of neutral oxygen vacancies was 0.8 eV off."}, "notes": ["Charges from +1 to −1 were calculated, in a supercell of 48 atoms whose images lie 11.9 Å apart. There, at one mean-value k-point, away from Γ, VASP relaxed seven defect structures with PBEsol, and then, with r²SCAN+rVV10, the best at each charge that the defect held. A relaxation stops, often at its first step in the second functional, once it is predicted to gain under 4 meV more in the first or 8 meV in the second, and that gain is counted. One that runs out of steps may have up to 50 meV left. The size correction (after Kumagai and Oba) uses a static permittivity of 9.5 to 9.6 by axis.", "Only the nearest neighbours are listed, so longer bonds may be left out.", "The remaining notes are on the crystal's structure and ground state.", "The gap in r²SCAN+rVV10 is typically 20 to 30% too narrow, by our tests.", "With spin–orbit coupling a gap in r²SCAN+rVV10 is usually too narrow, so it needn't be nearer the real one than the gap without."], "structure": {"cell": {"a": 6.387, "c": 12.766}, "sites": [["Mg", "2a", 0, 0, 0], ["Cd", "2b", 0, 0, 0.5], ["Cd", "2c", 0, 0.5, 0.25], ["Zn", "2d", 0, 0.5, 0.75], ["Te", "8g", 0.2345, 0.2593, 0.8711]], "relaxed_in": "r²SCAN+rVV10", "starting_structure": "a calculated one from the Open Quantum Materials Database"}, "values": {"host_band_gap_eV": 2.14, "stable_charges": [0, -1], "transition_levels": [{"charges": "0/-1", "above_valence_band_eV": 0.1, "below_conduction_band_eV": 2.04, "kind": "shallow acceptor"}], "formation_energy_with_fermi_level_at_valence_band_top_eV": {"+1": 1.16, "0": 1.09, "-1": 1.19}, "formation_energy_with_fermi_level_in_mid_gap_eV": 0.12, "growth_for_these_energies": {"favours_the_defect": "most", "chemical_potentials_from_elements_at_0_K_eV": {"Li": -1.72, "Mg": -1.97}, "in_equilibrium_with": ["the phases into which the crystal would decompose, in its place", "solid CdTe from the Materials Project", "solid ZnTe from the Materials Project", "solid Li₂Te from the Materials Project", "solid MgTe₂ from the Materials Project"]}}, "ground_state": {"method": "r²SCAN+rVV10", "program": "our DFT code", "energy_above_hull_meV_per_atom": 8, "magnetic_order": "none"}, "notes_on_the_results": {"notes": ["Aligned by the mean electrostatic potential, HSE06's valence-band top lies 0.25 eV below r²SCAN+rVV10's, and its conduction-band bottom 0.16 eV above r²SCAN+rVV10's, whose gap is 1.74 eV with the supercell's settings. These values leave out spin–orbit coupling, which narrows the ground state's gap by 0.26 eV. Unless it is said below, a deep level stays put while those edges move, so its depth changes by that edge's shift.", "The level (0/−1) is shallow: no deeper state of its hole was found by a search that began in PBEsol, and a hydrogen-like model with a calculated band mass of 0.69 free-electron masses binds it by roughly 0.1 eV. No positive state was found to be stable in the gap (though +1 misses by only 0.07 eV).", "At a charge of −1, it has 4 Te at 2.70 Å, where Mg had 4 Te at 2.77 Å.", "At a charge of +1 it or the atoms near it can rearrange, but the best such structure that was found misses being stable by 0.07 eV where it comes nearest: it has 4 Te at 2.59 to 2.77 Å, where Mg had 4 Te at 2.77 Å, and lies 0.5 Å off the site, and 2 Te atoms have moved 0.8 Å off their sites.", "These energies put the crystal 8 meV per atom above its competing phases of other formulas, which is within the functional's error, so it is taken as level with them, which narrows the chemical potentials' range or fixes them.", "With the Fermi level less than 0.95 eV below the conduction-band bottom its energy is below zero, so it would form until it had pushed the Fermi level back."]}, "run_times": {"this_property": ["Our DFT code, r²SCAN single point, 2 runs (8 atoms): 14 s (128 k-points) and 20 s (32 k-points) on 4 vCPUs.", "Our DFT code, r²SCAN single point with band energies (8 atoms, 32 k-points, bands at 49 k-points): 5 s on 16 vCPUs (AMD EPYC).", "Our DFT code, r²SCAN single point with band energies, 2 runs (8 atoms): 6 s (75 k-points, bands at 4 k-points) and 12 s (32 k-points, bands at 13 k-points) on 4 vCPUs.", "Our DFT code, HSE06 single point with band energies (8 atoms, 32 k-points, bands at 1 k-point): 43 s on 16 vCPUs (Intel Xeon).", "Our DFT code, r²SCAN DFPT Γ-point phonons, permittivity and Born charges with their ground state (8 atoms, 75 k-points, 7×7×7 k-mesh for the density and further k-points of its own for the field's response): 3.4 min on 4 vCPUs (Intel Xeon 6975P-C).", "pydefect, finite-size charge corrections, 6 runs: 1 to 2 s each on 4 vCPUs (Intel Xeon), summing to 11 s.", "Its runs, timed or not, include those on the perfect crystal, and any on an element, but not those behind its hull of competing phases."]}}